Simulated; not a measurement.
{"material": "amorphous As₂₄Sb₇S₆₉", "nominal_atomic_percent": {"As": 24.0, "S": 69.0, "Sb": 7.0}, "how_its_cells_were_made": "A learned potential (a NEP) cooled 6 melts of about 100 atoms (starting temperature 1200 K) at 0.7 K/ps, under 0.3 GPa, and another, PET-MAD, annealed them. VASP, in r²SCAN+rVV10 without spin, then relaxed each glass's atoms and volume at 0 K. The melts were cooled under a load, which was chosen to bring six trial glasses near their measured densities. So fast a quench leaves more disorder than a real glass has, and the composition may really crystallise or unmix.", "cell": "Number 4 of 6. One cell's values scatter about the glass's.", "atoms_in_the_cell": {"As": 25, "S": 71, "Sb": 7}, "structure": {"method": "A learned potential's quench, last relaxed in r²SCAN+rVV10 by our DFT code.", "cubic_cell_side_angstrom": 13.989, "positions_angstrom": {"As": [[6.22, 11.16, 2.05], [8.44, 7.08, 10.03], [12.61, 9.19, 4.05], [8.87, 1.0, 6.25], [12.49, 7.65, 7.78], [9.3, 13.98, 3.24], [4.2, 10.95, 10.55], [9.29, 1.28, 11.21], [11.99, 7.01, 10.88], [3.76, 2.32, 5.58], [7.41, 11.26, 12.3], [13.15, 1.23, 6.66], [3.34, 9.32, 6.42], [5.72, 7.92, 0.91], [9.39, 6.89, 1.27], [7.8, 3.92, 10.22], [0.51, 13.96, 9.4], [11.04, 9.85, 0.61], [5.19, 2.54, 8.44], [4.92, 6.95, 9.87], [0.65, 4.29, 0.98], [5.56, 11.61, 6.62], [11.72, 13.29, 13.92], [10.57, 3.67, 4.7], [2.64, 7.94, 2.44]], "S": [[6.69, 7.76, 11.18], [1.19, 0.37, 7.32], [0.56, 6.35, 13.92], [3.23, 2.13, 0.21], [6.04, 12.23, 10.59], [3.83, 11.16, 5.2], [10.12, 2.84, 6.75], [13.18, 1.99, 9.66], [6.35, 4.61, 0.8], [8.81, 5.19, 4.35], [10.2, 9.67, 8.33], [8.05, 1.64, 4.24], [7.13, 8.05, 5.05], [10.65, 11.01, 6.78], [12.7, 10.23, 13.08], [9.88, 7.97, 11.43], [3.66, 4.5, 2.99], [13.04, 8.67, 9.75], [6.54, 6.14, 2.14], [8.44, 13.02, 12.94], [10.0, 6.61, 3.47], [2.96, 6.19, 3.99], [11.9, 10.82, 2.49], [1.19, 11.59, 11.96], [8.3, 8.9, 7.99], [5.07, 3.71, 4.18], [4.86, 4.73, 10.4], [3.06, 12.42, 11.94], [6.0, 0.85, 1.95], [3.24, 12.68, 1.4], [1.99, 10.27, 8.06], [10.48, 13.72, 5.16], [8.31, 10.32, 1.92], [12.89, 12.5, 8.75], [13.43, 3.08, 7.98], [1.05, 5.14, 10.01], [3.63, 7.13, 0.6], [0.75, 9.53, 4.12], [13.71, 2.04, 4.62], [11.52, 7.66, 0.94], [3.09, 11.85, 8.72], [12.49, 10.54, 5.99], [11.46, 5.97, 8.94], [3.59, 3.73, 7.35], [2.99, 0.03, 2.95], [7.9, 4.89, 13.43], [12.2, 0.06, 11.84], [1.05, 3.57, 4.83], [13.78, 13.47, 0.86], [11.93, 5.16, 5.75], [10.93, 1.35, 0.5], [7.09, 1.92, 11.07], [1.7, 6.79, 8.97], [8.36, 7.35, 6.53], [11.12, 1.12, 2.52], [7.43, 11.7, 5.28], [9.52, 13.89, 9.4], [0.54, 7.62, 1.53], [2.48, 2.52, 10.69], [0.61, 6.78, 7.25], [9.95, 3.28, 10.22], [5.59, 11.05, 13.84], [12.7, 4.44, 2.18], [5.43, 1.2, 6.57], [5.3, 9.17, 2.75], [7.12, 3.69, 8.03], [9.64, 4.75, 0.53], [4.91, 0.09, 3.58], [13.87, 3.31, 13.12], [5.29, 9.53, 7.57], [3.43, 7.5, 11.39]], "Sb": [[1.48, 1.42, 12.63], [0.59, 11.17, 0.39], [8.74, 9.81, 4.31], [13.71, 5.6, 4.13], [4.74, 0.14, 13.93], [2.84, 4.89, 11.8], [11.12, 12.32, 10.47]]}}, "density": {"method": "The volume that VASP's r²SCAN+rVV10 gave after the learned potential's quench.", "known_error": "It was about 4% under the measured density in 32 chalcogenide glasses and films.", "g_per_cm3": 3.03}, "thermal_conductivity": {"method": "Calculated by the harmonic theory of Allen and Feldman, in r²SCAN+rVV10 without spin, by our plane-wave PAW DFT code. That relaxed the cell's atoms again at its volume, to 0.003 eV/Å, and found its force constants by perturbation theory, at 300 eV and Γ. They were interpolated to 4×4×4 wavevectors. The long-ranged forces of the Born charges are left out in this cell, where the filled and empty levels at that k-point, which may be a defect's, lie within 0.5 eV, and the levels there are smeared by 0.05 eV. A mode's diffusivity sums its couplings to the others by the heat flux, and we gave that sum's delta function a Gaussian's standard deviation of 0.53 meV, which is four spacings of the lower half of the modes. The modes have Bose–Einstein statistics, and the structure is frozen at every temperature. Anharmonicity, the long free paths of sound waves, any electrons' heat and a film's interfaces are left out.", "known_error": "It usually reads low, and it failed its check on changes. For about 35 chalcogenide glasses and films at room temperature, it gave a median of about 0.75 of the measured value, and 0.6 to 1.15 for eight in ten. Most bulk selenides read about 0.7, as did Ge₂Sb₂Te₅, the best-measured film, while one laboratory's films and two Te-rich glasses mostly read high. It followed the changes among bulk Ge–Ga–Se glasses, but among like tellurides it did worse than assuming none. Other temperatures are unchecked, and many such glasses soften or crystallise below 600 K.", "cautions": ["Some of these results are doubtful; see the notes after them."], "at_300_k_w_per_m_k": 0.172, "along_x_y_and_z_at_300_k_w_per_m_k": [0.203, 0.13, 0.185], "by_temperature_w_per_m_k": {"100 K": 0.15, "150 K": 0.161, "200 K": 0.167, "250 K": 0.171, "300 K": 0.172, "400 K": 0.174, "500 K": 0.175, "600 K": 0.176}, "notes_on_the_results": {"cautions": ["In this cell, some interpolated modes away from Γ are imaginary, and are left out."]}}, "run_times": ["r²SCAN+rVV10 relaxation, perturbation theory and Allen–Feldman sums in our DFT code (103 atoms): 612 s on 16 vCPUs (AMD EPYC)."]}